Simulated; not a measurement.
{"formula": "Ti2CrMnIr2Al2", "space_group": "P-4m2", "property": "Mössbauer parameters", "of": {"nucleus": "193Ir"}, "method": {"name": "r²SCAN", "program": "dft", "known_error": "These runs use the DFT code's usual PAW data, as the ground state did."}, "notes": ["The hyperfine field rests on the calculated magnetic order, leaves out its orbital and dipolar parts, which can be as large, and isn't given as a value. It has hardly been tested at this nucleus, and may be several times off.", "Spin–orbit coupling is left out, which can move the gradients at and beside Ir. In our tests it moved some heavy elements' by next to nothing, and Bi's in Bi₂Se₃ by over half.", "The gradients are those of the magnetic state, whose order, uneven filling of the orbitals or slight distortion can give a site a gradient or an asymmetry that the structure's symmetry forbids.", "The remaining notes are on the crystal's structure and ground state.", "r²SCAN can choose the wrong magnetic order, or give one to a crystal that really has none."], "caution": "The crystal's structure or ground state is in some doubt; see the notes after the results.", "structure": {"cell": {"a": 4.266, "c": 6.089}, "sites": [["Ti", "2g", 0, 0.5, 0.2638], ["Cr", "1a", 0, 0, 0], ["Mn", "1c", 0.5, 0.5, 0.5], ["Ir", "1b", 0.5, 0.5, 0], ["Ir", "1d", 0, 0, 0.5], ["Al", "2g", 0, 0.5, 0.7405]], "relaxed_in": "r²SCAN", "starting_structure": "a calculated one from the Open Quantum Materials Database"}, "values": {"sites": {"Ir1": {"isomer_shift_mm_per_s": 0.67, "quadrupole_splitting_mm_per_s": -0.58, "Vzz_1e21_V_per_m2": -3.73, "asymmetry": 0.04, "Vzz_axis": "along c", "contact_hyperfine_field_T": null}, "Ir2": {"isomer_shift_mm_per_s": 1.19, "quadrupole_splitting_mm_per_s": 1.1, "Vzz_1e21_V_per_m2": 7.11, "asymmetry": 0.12, "Vzz_axis": "along c", "contact_hyperfine_field_T": null}}, "mean_isomer_shift_mm_per_s": 0.93}, "ground_state": {"method": "r²SCAN", "program": "dft", "energy_above_hull_meV_per_atom": 0, "magnetic_order": "antiferromagnetic"}, "notes_on_the_results": {"notes": ["The parameters are for atoms at rest. Velocities are for the γ ray of 73 keV. The splitting has the sign of eQVzz, for the ground level's tabulated quadrupole moment Q of +751 mb (Stone, IAEA, INDC(NDS)-0833, 2021). A site's number counts its element's sites in the structure's order.", "At Ir1 the calculation gives a contact hyperfine field of zero.", "At Ir2 the calculation gives a contact hyperfine field of size 1.6 T.", "By Löwdin's projections in the DFT code, Ir1's d orbitals hold 8.05 electrons, and dxy + dx²−y² − (dxz + dyz)/2 − dz² is +0.01, with z along the axis of Vzz; Ir2's d orbitals hold 8.01 electrons, and dxy + dx²−y² − (dxz + dyz)/2 − dz² is 0.00, with z along the axis of Vzz. These counts move charge from anions to cations, so they compare only between sites with like neighbours, and to about 0.03 electron. A positive imbalance makes Vzz more positive, but uneven p orbitals, which aren't counted, often outweigh it.", "The isomer shift is against Ir metal, from the density at the nucleus by a straight line that is fitted to the measured shifts of 7 sites. So few sites make the known error itself unsure, and five of them are complex ions, which we calculated in salts of our own choice.", "The remaining notes are on the crystal's structure and ground state.", "Calculated moments can open a gap as narrow as this crystal's in one that is really a metal, as r²SCAN's do in TaSe₂, though a real gap may also be wider."]}, "run_times": {"this_property": ["r²SCAN single point with electric field gradients (16 atoms, 180 k-points, spin-polarised): 2.3 min on 4 vCPUs (Intel Xeon).", "r²SCAN single point (16 atoms, 180 k-points, spin-polarised): 41 s on 16 vCPUs (AMD EPYC).", "Together these used 20 vCPU-minutes."]}}